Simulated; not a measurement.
{"subject": "A step of wet etching: the Si–Si bond of Si(OH)₃–SiH₃, attacked in water by OH⁻, with 2 further water molecules", "context": "The cluster is a free molecule that stands for one site of silicon, with no lattice to hold it. The etchant is met in TMAH, KOH and ammonia baths. Clusters and etchants are crossed systematically, so this needn't be a workable etch, and one step's rate isn't a film's etch rate.", "cluster_smiles": "O[Si:1](O)(O)[SiH3:2]", "etchant_smiles": "[OH-:3]", "numbered_atoms": "1 is the centre, 2 leaves it, and 3 or an atom like it attacks. Protons on N, O, S and halogens are free to move, so the names are of the starting forms.", "total_charge": -1, "method": {"search": "A learned potential (OrbMol-v2), with a correction for the solvent that we fitted to DFT, searched at random for the complexes, intermediates and saddles, with protons passing directly or by way of the other molecules. It kept only paths on which the named etchant breaks the named bond, though a water may bind the centre too, and which leave the cluster's other bonds whole. So an attack by another of the molecules, on another bond or on a capping group may be faster. Most of that search ran on a quicker network that we taught to copy the potential, which then refined the lowest. All structures are closed shells, so no path by way of radicals, or of the solid's own electrons and holes, was searched.", "structures_and_vibrations": "B3LYP-D4 in PySCF, in a C-PCM continuum of water with SMD's radii (but at least 2 Å for metals), then converged the lowest candidates, followed each saddle downhill to both its ends by relaxations in short steps, and gave the vibrations, by differences of its forces. Its basis is def2-SVP on H to F, and def2-TZVP on heavier atoms without the main groups' f functions, with diffuse functions on N, chalcogens and halogens. Every structure, vibration and energy here is from DFT or beyond. ", "energies": "Final energies are single points by PySCF, in the def2-TZVPD basis with density fitting, in SMD's continuum of water at 25 °C, with SMD18's radii for Br and I and at least 2 Å for each metal. Elements past Kr have def2's scalar-relativistic core potentials, and there is no other relativity, no spin–orbit coupling and no counterpoise correction. The second continuum is C-PCM, with 1.2 times the van der Waals radii (1.32 Å for H, and at least 2.4 Å for metals) and no surface tensions. The values in a vacuum are on the same structures. There most ions with two or more negative charges don't bind their last electrons, which only the basis holds in. CCSD(T) is a composite estimate of its basis limit in a vacuum, with ωB97M-V's solvation energy added: Hartree–Fock in quadruple zeta, MP2's correlation extrapolated from triple and quadruple zeta (both by PySCF), and Psi4's DLPNO-CCSD(T) less its local MP2 in triple zeta, with its normal cut-offs, but for a tight one on pairs and looser ones on triples. The bases are jun-cc-pV(n+d)Z for H, B to F and Al to Cl, cc-pwCVnZ for the d block, and aug-cc-pwCVnZ less its highest diffuse shell for the heavier p block, with core potentials from Cu on. The d block's outer cores and the heavier p block's d shells are correlated, and other cores are frozen. On 14 small reactions of ours, the local approximation was 0.014 eV (0.6% of their mean size) from canonical CCSD(T) on average, and at most 0.04 eV (3%), and bound every complex a little too weakly.", "charges_and_bond_orders": "Charges, Wiberg's bond orders (both in intrinsic atomic orbitals) and frontier levels are ωB97M-V's in SMD. Atoms are numbered by their lines in that point's own structure, and angles are in degrees.", "free_energies": "A free energy adds to each method's energy the zero-point and thermal terms of a rigid rotor and harmonic oscillator, with Grimme's free-rotor entropy for soft modes, at 1 mol/L. Each state is the lowest arrangement that was found for it, with no symmetry number or entropy of conformers, so values are for one bond. Changes of conformer and of hydrogen bonds, the moves of protons away from an intermediate's centre or within the reactants' and products' complexes, and a metal's uptake of water are all taken to be fast.", "barriers_and_rates": "The barrier is the largest rise in free energy along the path, from the separate reactants, their complex, or any intermediate that is reached before that rise's top. B3LYP-D4, with estimated thermal terms, judges which minima off the path are so reached. But where such a minimum seemed deep enough to raise the barrier, and its way in lay within about 30 kJ/mol of that top, ωB97M-V at 25 °C settles it for all methods. Every method's barrier is along the path that is lowest by ωB97M-V, which needn't be its own lowest. Rates are Eyring's, with no tunnelling or recrossing. The continuum is that of pure water at 25 °C at every temperature, which is a rough stand-in for a hot or concentrated bath, and its own entropy is counted in the energy. Bringing molecules together costs a gas's entropy here, so a barrier from the separate reactants probably grows too fast with temperature, by roughly 15 kJ/mol in 100 K, and these rates give no reliable activation energy."}, "known_errors": "These calculations missed their check against measurements, in every method. On 31 measured rates of molecules in water, ωB97M-V's barriers are 13 kJ/mol (17%) off on average, which is over a hundredfold in rate. It orders 49 of 53 clearly different pairs of molecules' rates rightly, but its differences are about as far off as the measured ones are large. Against 19 etch rates of Si, Ge and their compounds, each taken as one site's barrier, it's 27 kJ/mol (30%) off, and orders only 16 of 21 clear pairs rightly, so it doesn't predict selectivities. Its 22 activation energies are 30 kJ/mol (51%) too low on average. No molecule tested an oxidation, fluoride's attack on Si, or any bond of Si or Ge but Si–O, and nothing tested HfO₂, ZrO₂, a low-k film or any III–V compound but AlN. For Si–Si and Si–H bonds, ωB97M-V's barriers are 4 kJ/mol (5%) off on average against five etch rates of silicon, in baths with no oxidant. Water's own path also runs in such a bath, so a barrier above water's doesn't mean that this etchant slows the step. In our own tests, three new searches in place of the one, with an earlier and less thorough way of following them up, moved 102 barriers by 4 kJ/mol (6%) on average, 13 of them by over 10, and by at most 26. Converging and vibrating the structures again in a triple-zeta basis on every atom moved 21 smaller cases' barriers by 1.2 kJ/mol (1.4%) on average, and by at most 4. The forces leave out the grid's response. Adding it, on a finer grid, moved 34 structures' free energies by 0.3 kJ/mol on average (0.4% of a typical barrier), and by at most 3.", "separate_reactants": {"about": "The zero of every level is the cluster alone at 1 mol/L, and the etchant together with its waters at 1 mol/L, each in the continuum.", "cluster": {"centre": "Si2", "centre's_charge": 1.56, "centre's_neighbours": [{"atoms": "Si2–Si5", "group": "SiH₃, which leaves", "length_ang": 2.341, "bond_order": 0.9, "charge": 0.3}, {"atoms": "Si2–O1", "group": "OH", "length_ang": 1.649, "bond_order": 0.74, "charge": -0.91, "hydrogen_bonds_accepted": 0, "angle_from_the_leaving_atom": 114}, {"atoms": "Si2–O3", "group": "OH", "length_ang": 1.648, "bond_order": 0.76, "charge": -0.91, "hydrogen_bonds_accepted": 0, "angle_from_the_leaving_atom": 105}, {"atoms": "Si2–O4", "group": "OH", "length_ang": 1.649, "bond_order": 0.74, "charge": -0.91, "hydrogen_bonds_accepted": 0, "angle_from_the_leaving_atom": 114}], "highest_filled_eV": -10.131, "lowest_empty_eV": 0.69}, "etchant_with_its_waters": {"molecules": "OH⁻ + 2 H₂O", "highest_filled_eV": -9.597}}, "mechanism": "associative: the centre takes a new group, and the bond breaks afterwards", "lowest_path_found": [{"point": "the reactants' complex", "molecules": "Si₂H₅O₃⁻ + 3 H₂O", "free_energy_at_25_C_kJ_per_mol": {"ωB97M-V": -25.1, "PBE0-D3(BJ)": -27.8, "r²SCAN-D4": -30.5, "LC-ωPBE-D3(BJ)": -21.1, "CCSD(T)": -26.7, "ωB97M-V in C-PCM": -32.0}, "energy_without_thermal_terms_by_ωB97M-V_kJ_per_mol": -85.5, "centre": "Si2", "centre's_charge": 1.55, "centre's_neighbours": [{"atoms": "Si2–Si5", "group": "SiH₃, which leaves", "length_ang": 2.356, "bond_order": 0.84, "charge": 0.2}, {"atoms": "Si2–O1", "group": "OH", "length_ang": 1.674, "bond_order": 0.69, "charge": -0.93, "hydrogen_bonds_accepted": 0, "angle_from_the_leaving_atom": 109}, {"atoms": "Si2–O3", "group": "OH", "length_ang": 1.661, "bond_order": 0.71, "charge": -0.95, "hydrogen_bonds_accepted": 0, "angle_from_the_leaving_atom": 108}, {"atoms": "Si2–O4", "group": "O", "length_ang": 1.592, "bond_order": 0.96, "charge": -1.09, "hydrogen_bonds_accepted": 2, "angle_from_the_leaving_atom": 110}]}, {"point": "saddle 1", "what": "Between the two ends of its descents, Si2–O6 forms and H9 moves from O6 to O1.", "unstable_mode_per_cm": "170i", "that_mode_mostly_changes": ["Si2–O6"], "free_energy_at_25_C_kJ_per_mol": {"ωB97M-V": 20.7, "PBE0-D3(BJ)": 25.0, "r²SCAN-D4": 18.1, "LC-ωPBE-D3(BJ)": 27.0, "CCSD(T)": 24.7, "ωB97M-V in C-PCM": 11.7}, "energy_without_thermal_terms_by_ωB97M-V_kJ_per_mol": -43.9, "centre": "Si2", "centre's_charge": 1.53, "centre's_neighbours": [{"atoms": "Si2–Si5", "group": "SiH₃, which leaves", "length_ang": 2.335, "bond_order": 0.88, "charge": 0.27}, {"atoms": "Si2–O1", "group": "OH", "length_ang": 1.666, "bond_order": 0.72, "charge": -0.92, "hydrogen_bonds_accepted": 0, "angle_from_the_leaving_atom": 119}, {"atoms": "Si2–O3", "group": "OH", "length_ang": 1.661, "bond_order": 0.73, "charge": -0.93, "hydrogen_bonds_accepted": 0, "angle_from_the_leaving_atom": 115}, {"atoms": "Si2–O4", "group": "OH", "length_ang": 1.697, "bond_order": 0.65, "charge": -0.94, "hydrogen_bonds_accepted": 0, "angle_from_the_leaving_atom": 105}, {"atoms": "Si2–O6", "group": "OH", "length_ang": 2.358, "bond_order": 0.21, "charge": -0.91, "hydrogen_bonds_accepted": 2, "angle_from_the_leaving_atom": 78}], "other_imaginary_modes_counted_as_real_per_cm": ["26i"]}, {"point": "intermediate 1", "what": "an adduct", "molecules": "Si₂H₇O₄⁻ + 2 H₂O", "free_energy_at_25_C_kJ_per_mol": {"ωB97M-V": 0.8, "PBE0-D3(BJ)": 8.2, "r²SCAN-D4": 3.7, "LC-ωPBE-D3(BJ)": 9.0, "CCSD(T)": 1.7, "ωB97M-V in C-PCM": -7.2}, "energy_without_thermal_terms_by_ωB97M-V_kJ_per_mol": -72.8, "centre": "Si2", "centre's_charge": 1.55, "centre's_neighbours": [{"atoms": "Si2–Si5", "group": "SiH₃, which leaves", "length_ang": 2.367, "bond_order": 0.84, "charge": 0.21}, {"atoms": "Si2–O1", "group": "OH", "length_ang": 1.71, "bond_order": 0.65, "charge": -0.89, "hydrogen_bonds_accepted": 1, "angle_from_the_leaving_atom": 122}, {"atoms": "Si2–O3", "group": "OH", "length_ang": 1.701, "bond_order": 0.68, "charge": -0.93, "hydrogen_bonds_accepted": 0, "angle_from_the_leaving_atom": 119}, {"atoms": "Si2–O4", "group": "OH", "length_ang": 1.782, "bond_order": 0.54, "charge": -0.97, "hydrogen_bonds_accepted": 0, "angle_from_the_leaving_atom": 90}, {"atoms": "Si2–O8", "group": "OH", "length_ang": 1.803, "bond_order": 0.53, "charge": -0.91, "hydrogen_bonds_accepted": 1, "angle_from_the_leaving_atom": 89}]}, {"point": "saddle 2", "what": "Between the two ends of its descents, Si2–Si5 breaks.", "unstable_mode_per_cm": "148i", "that_mode_mostly_changes": ["Si2–Si5"], "free_energy_at_25_C_kJ_per_mol": {"ωB97M-V": 1.6, "PBE0-D3(BJ)": 8.6, "r²SCAN-D4": 6.8, "LC-ωPBE-D3(BJ)": 20.4, "CCSD(T)": 7.4, "ωB97M-V in C-PCM": -10.6}, "energy_without_thermal_terms_by_ωB97M-V_kJ_per_mol": -63.4, "centre": "Si2", "centre's_charge": 1.78, "centre's_neighbours": [{"atoms": "Si2–Si5", "group": "SiH₃, which leaves", "length_ang": 2.964, "bond_order": 0.4, "charge": -0.17}, {"atoms": "Si2–O1", "group": "OH", "length_ang": 1.666, "bond_order": 0.72, "charge": -0.91, "hydrogen_bonds_accepted": 0, "angle_from_the_leaving_atom": 85}, {"atoms": "Si2–O3", "group": "OH", "length_ang": 1.663, "bond_order": 0.72, "charge": -0.91, "hydrogen_bonds_accepted": 0, "angle_from_the_leaving_atom": 85}, {"atoms": "Si2–O4", "group": "OH", "length_ang": 1.699, "bond_order": 0.62, "charge": -0.9, "hydrogen_bonds_accepted": 1, "angle_from_the_leaving_atom": 178}, {"atoms": "Si2–O6", "group": "OH", "length_ang": 1.676, "bond_order": 0.69, "charge": -0.89, "hydrogen_bonds_accepted": 1, "angle_from_the_leaving_atom": 84}]}, {"point": "intermediate 2", "what": "an intermediate with the bond broken and a new group on the centre", "molecules": "SiH₄O₄ + SiH₃⁻ + 2 H₂O", "free_energy_at_25_C_kJ_per_mol": {"ωB97M-V": -35.4, "PBE0-D3(BJ)": -28.1, "r²SCAN-D4": -33.3, "LC-ωPBE-D3(BJ)": -11.3, "CCSD(T)": -29.8, "ωB97M-V in C-PCM": -49.4}, "energy_without_thermal_terms_by_ωB97M-V_kJ_per_mol": -97.1, "centre": "Si2", "centre's_charge": 1.94, "centre's_neighbours": [{"atoms": "Si2–Si5", "group": "SiH₃, which leaves", "length_ang": 4.233, "bond_order": 0, "charge": -0.27}, {"atoms": "Si2–O1", "group": "OH", "length_ang": 1.634, "bond_order": 0.76, "charge": -0.95, "hydrogen_bonds_accepted": 0, "angle_from_the_leaving_atom": 85}, {"atoms": "Si2–O3", "group": "OH", "length_ang": 1.633, "bond_order": 0.76, "charge": -0.95, "hydrogen_bonds_accepted": 0, "angle_from_the_leaving_atom": 74}, {"atoms": "Si2–O4", "group": "OH", "length_ang": 1.639, "bond_order": 0.74, "charge": -0.92, "hydrogen_bonds_accepted": 0, "angle_from_the_leaving_atom": 60}, {"atoms": "Si2–O7", "group": "OH", "length_ang": 1.641, "bond_order": 0.73, "charge": -0.92, "hydrogen_bonds_accepted": 0, "angle_from_the_leaving_atom": 161}]}, {"point": "saddle 3", "what": "Between the two ends of its descents, H11 moves from O4 to Si5.", "unstable_mode_per_cm": "1014i", "that_mode_mostly_changes": ["O4–H11", "Si5–H11"], "free_energy_at_25_C_kJ_per_mol": {"ωB97M-V": -30.1, "PBE0-D3(BJ)": -26.5, "r²SCAN-D4": -37.5, "LC-ωPBE-D3(BJ)": -11.4, "CCSD(T)": -24.2, "ωB97M-V in C-PCM": -43.6}, "energy_without_thermal_terms_by_ωB97M-V_kJ_per_mol": -78.8, "centre": "Si2", "centre's_charge": 1.91, "centre's_neighbours": [{"atoms": "Si2–Si5", "group": "SiH₃, which leaves", "length_ang": 4.087, "bond_order": 0, "charge": -0.07}, {"atoms": "Si2–O1", "group": "OH", "length_ang": 1.638, "bond_order": 0.75, "charge": -0.95, "hydrogen_bonds_accepted": 0, "angle_from_the_leaving_atom": 103}, {"atoms": "Si2–O3", "group": "OH", "length_ang": 1.655, "bond_order": 0.72, "charge": -0.93, "hydrogen_bonds_accepted": 0, "angle_from_the_leaving_atom": 142}, {"atoms": "Si2–O4", "group": "OH", "length_ang": 1.614, "bond_order": 0.82, "charge": -0.98, "hydrogen_bonds_accepted": 1, "angle_from_the_leaving_atom": 42}, {"atoms": "Si2–O7", "group": "OH", "length_ang": 1.651, "bond_order": 0.72, "charge": -0.92, "hydrogen_bonds_accepted": 0, "angle_from_the_leaving_atom": 78}], "other_changing_bonds": [{"atoms": "O4–H11", "length_ang": 1.184, "bond_order": 0.44}, {"atoms": "Si5–H11", "length_ang": 1.897, "bond_order": 0.48}]}, {"point": "the products' complex", "molecules": "SiH₃O₄⁻ + SiH₄ + 2 H₂O", "free_energy_at_25_C_kJ_per_mol": {"ωB97M-V": -127.6, "PBE0-D3(BJ)": -106.9, "r²SCAN-D4": -121.7, "LC-ωPBE-D3(BJ)": -111.4, "CCSD(T)": -124.7, "ωB97M-V in C-PCM": -128.1}, "energy_without_thermal_terms_by_ωB97M-V_kJ_per_mol": -183.7, "centre": "Si2", "centre's_charge": 1.87, "centre's_neighbours": [{"atoms": "Si2–Si5", "group": "SiH₄, which leaves", "length_ang": 4.164, "bond_order": 0, "charge": 0.57}, {"atoms": "Si2–O1", "group": "OH", "length_ang": 1.67, "bond_order": 0.68, "charge": -0.94, "hydrogen_bonds_accepted": 0}, {"atoms": "Si2–O3", "group": "O", "length_ang": 1.58, "bond_order": 1.02, "charge": -1.15, "hydrogen_bonds_accepted": 1}, {"atoms": "Si2–O4", "group": "OH", "length_ang": 1.671, "bond_order": 0.68, "charge": -0.94, "hydrogen_bonds_accepted": 0}, {"atoms": "Si2–O6", "group": "OH", "length_ang": 1.654, "bond_order": 0.71, "charge": -0.96, "hydrogen_bonds_accepted": 0}]}], "barrier": {"at_25_C_kJ_per_mol": {"ωB97M-V": 45.8, "PBE0-D3(BJ)": 52.8, "r²SCAN-D4": 48.6, "LC-ωPBE-D3(BJ)": 48.1, "CCSD(T)": 51.3, "ωB97M-V in C-PCM": 43.8}, "range_over_the_methods_kJ_per_mol": 9.0, "that_range_as_percent_of_ωB97M-V's_barrier": 20, "by_ωB97M-V_it_runs": "from the reactants' complex to saddle 1", "its_parts_by_ωB97M-V_kJ_per_mol": {"energy_in_a_vacuum": 26.5, "the_continuum": 15.1, "zero_point_energy": -0.9, "thermal_enthalpy": -3.3, "minus_T_times_entropy": 8.4}, "the_same_rise_by_the_structures'_B3LYP-D4_kJ_per_mol": 60.0}, "rates": [{"celsius": 25, "barrier_by_ωB97M-V_kJ_per_mol": 45.8, "log10_of_the_rate_per_second_with_1_mol_per_L_of_etchant": {"ωB97M-V": 4.8, "PBE0-D3(BJ)": 3.5, "r²SCAN-D4": 4.3, "LC-ωPBE-D3(BJ)": 4.4, "CCSD(T)": 3.8, "ωB97M-V in C-PCM": 5.1}, "log10_of_the_dilute_rate_constant_from_the_separate_reactants_by_ωB97M-V_L_per_mol_s": 9.2}, {"celsius": 80, "barrier_by_ωB97M-V_kJ_per_mol": 47.1, "log10_of_the_rate_per_second_with_1_mol_per_L_of_etchant": {"ωB97M-V": 5.9, "PBE0-D3(BJ)": 4.9, "r²SCAN-D4": 5.5, "LC-ωPBE-D3(BJ)": 5.6, "CCSD(T)": 5.1, "ωB97M-V in C-PCM": 6.2}}], "net_reaction": {"about": "That bond's reaction with the neutral reagent, between separate molecules in the continuum with no explicit water, each at 1 mol/L but for water, which is pure. Against eight measured equilibria, ωB97M-V's net reactions are 28 kJ/mol (109%) too favourable for the four in which HF replaces a borate's OH, and 6 (47%) off on average for the rest.", "smiles": "O + O[Si](O)(O)[SiH3] >> O[Si](O)(O)O + [SiH4]", "free_energy_at_25_C_kJ_per_mol": {"ωB97M-V": -129.6, "PBE0-D3(BJ)": -109.9, "r²SCAN-D4": -124.5, "LC-ωPBE-D3(BJ)": -115.9, "CCSD(T)": -125.7, "ωB97M-V in C-PCM": -133.7}, "energy_without_thermal_terms_by_ωB97M-V_kJ_per_mol": -115.5}, "starts_in_the_search": 9785, "series": ["Si–SiH₃, with OH or SiH₃ on the centre, in which what changes is the number of SiH₃ groups on the centre", "Si–SiH₃, with H or OH on the centre, in which what changes is the number of OH groups on the centre", "Si–SiH₃, with OH or F on the centre, in which what changes is the number of F groups on the centre", "M(OH)₃–M′H₃, in which what changes is the elements M and M′", "Si(OH)₃ bound to a larger piece of Si or SiGe, in which what changes is the group that leaves", "Si(OH)₃ bound to a substituted Si, in which what changes is the group that leaves", "Si(OH)₃ bound to a dopant, in which what changes is the group that leaves", "Si(OH)₃–SiH₃ with each etchant"], "structures_ang": {"the separate cluster": ["O -1.732 -1.015 0.006", "Si -0.203 -0.495 -0.323", "O 0.936 -1.598 0.124", "O -0.298 -0.325 -1.960", "Si 0.374 1.481 0.791", "H -1.951 -1.254 0.920", "H 0.886 -2.505 -0.220", "H 0.492 -0.037 -2.441", "H 0.319 1.281 2.263", "H -0.574 2.564 0.421", "H 1.750 1.904 0.418"], "the reactants' complex": ["O -2.597 1.019 -0.948", "Si -1.067 0.660 -0.372", "O -0.547 2.189 0.018", "O -0.140 -0.117 -1.408", "Si -1.268 -0.586 1.617", "O -0.268 -2.752 -1.670", "O 2.126 2.176 0.684", "O 2.438 0.015 -0.943", "H -3.091 0.279 -1.330", "H 0.399 2.249 0.298", "H -0.243 -1.756 -1.545", "H -1.809 -1.955 1.369", "H -2.157 0.046 2.635", "H 0.062 -0.772 2.269", "H -0.575 -3.099 -0.820", "H 2.350 1.366 0.155", "H 2.252 1.917 1.609", "H 2.686 -0.802 -0.486", "H 1.449 -0.077 -1.134"], "saddle 1": ["O -1.894 -0.583 0.999", "Si -1.222 0.172 -0.325", "O -0.507 1.653 -0.090", "O -2.717 0.677 -0.950", "Si -0.260 -1.123 -2.013", "O 0.740 -0.613 0.721", "O 2.323 1.302 0.116", "O 0.755 0.143 3.255", "H -1.190 -0.969 1.543", "H 0.466 1.658 0.027", "H -2.665 1.213 -1.753", "H -1.081 -1.189 -3.261", "H -0.055 -2.532 -1.573", "H 1.069 -0.584 -2.414", "H 0.953 -1.551 0.610", "H 1.832 0.433 0.324", "H 2.621 1.216 -0.801", "H 0.754 -0.159 2.293", "H 0.079 0.835 3.292"], "intermediate 1": ["O -1.164 -1.227 0.701", "Si -0.024 -1.056 -0.561", "O -0.382 -1.761 -2.067", "O 0.739 -2.566 -0.003", "Si 2.023 0.098 -0.274", "O -1.306 0.892 2.501", "O -0.473 2.700 0.490", "O -0.814 0.500 -1.014", "H -1.047 -2.060 1.180", "H -0.775 -1.126 -2.684", "H 1.423 -2.893 -0.603", "H 3.183 -0.717 -0.751", "H 2.293 0.346 1.176", "H 2.161 1.427 -0.941", "H -1.281 0.114 1.897", "H -1.147 3.340 0.215", "H -1.035 1.632 1.916", "H -0.592 1.919 -0.120", "H -1.782 0.439 -1.059"], "saddle 2": ["O -1.503 -0.782 -1.783", "Si -0.371 -0.262 -0.676", "O 0.964 -1.187 -0.317", "O 0.502 0.731 -1.743", "Si -1.787 -2.056 1.211", "O -0.830 0.950 0.386", "O 2.859 1.826 -0.924", "O 1.305 2.566 1.324", "H -2.170 -1.377 -1.408", "H 0.791 -1.884 0.331", "H 2.039 1.387 -1.266", "H -2.435 -1.442 2.437", "H -2.949 -2.882 0.692", "H -0.970 -3.149 1.873", "H -1.380 0.636 1.119", "H 3.472 1.099 -0.739", "H -0.015 1.417 -2.189", "H 0.522 2.040 1.056", "H 1.955 2.369 0.615"], "intermediate 2": ["O -1.652 1.018 0.117", "Si -1.608 -0.448 0.839", "O -0.235 -0.627 1.703", "O -1.778 -1.708 -0.195", "Si 1.450 -1.327 -1.953", "O 0.754 1.724 -0.911", "O -2.957 -0.596 1.761", "O 1.493 1.441 1.713", "H -0.821 1.354 -0.306", "H 0.395 0.140 1.772", "H -1.008 -1.919 -0.761", "H 0.334 -2.355 -1.704", "H 2.543 -2.118 -1.240", "H 1.769 -1.802 -3.368", "H 1.026 0.839 -1.331", "H 0.898 2.401 -1.590", "H -3.121 0.083 2.432", "H 1.330 1.707 0.777", "H 1.188 2.191 2.247"], "saddle 3": ["O -0.128 2.012 0.143", "Si 1.086 0.916 0.234", "O 2.253 1.232 -0.896", "O 0.642 -0.613 -0.030", "Si -0.635 -2.153 2.312", "O -1.040 -0.980 -2.117", "O 1.656 1.180 1.760", "O -1.704 1.673 -2.048", "H -0.715 1.956 -0.655", "H 2.586 2.141 -0.946", "H 0.151 -1.211 0.866", "H 0.278 -2.610 3.433", "H -1.676 -1.401 3.118", "H -1.390 -3.442 2.051", "H -0.524 -1.262 -2.887", "H -0.382 -0.908 -1.375", "H 2.394 0.629 2.059", "H -1.347 2.128 -2.825", "H -1.506 0.713 -2.197"], "the products' complex": ["O -0.505 0.672 -3.216", "Si -0.267 0.882 -1.576", "O -1.449 0.352 -0.672", "O -0.002 2.526 -1.452", "Si 0.592 0.956 2.497", "O 1.206 0.184 -1.298", "O 1.128 -2.389 -0.321", "O -1.390 -1.916 0.532", "H -1.389 0.894 -3.543", "H -1.428 -0.999 0.072", "H 0.068 2.866 -0.548", "H -0.769 0.417 2.729", "H 0.521 2.128 1.592", "H 1.174 1.382 3.796", "H 1.204 -0.753 -0.986", "H 0.202 -2.321 0.037", "H 1.080 -3.058 -1.020", "H 1.450 -0.093 1.899", "H -1.427 -1.729 1.481"]}, "run_times": ["search by a learned potential (OrbMol-v2) plus a model of solvation, 3 runs (8 to 19 atoms): 36 to 1,438 s each on 16 vCPUs (AMD EPYC).", "convergence of saddles, with the descents to their ends, by B3LYP-D4 in C-PCM water, in PySCF, 3 runs (19 atoms): 297 to 439 s each on 8 vCPUs (AMD EPYC, Intel Xeon).", "relaxation of the lowest candidates by B3LYP-D4 in C-PCM water, in PySCF, 4 runs (19 atoms): 185 to 302 s each on 8 vCPUs (AMD EPYC, Intel Xeon).", "vibrations by B3LYP-D4 in C-PCM water, in PySCF, 7 runs (19 atoms): 199 to 393 s each on 16 vCPUs (AMD EPYC, Intel Xeon).", "relaxation of the lowest candidates by B3LYP-D4 in C-PCM water, in PySCF, 5 runs (3 to 11 atoms): 15 to 99 s each on 4 vCPUs (AMD EPYC).", "vibrations by B3LYP-D4 in C-PCM water, in PySCF, 5 runs (3 to 11 atoms): 7 to 167 s each on 4 vCPUs (AMD EPYC).", "search by a learned potential (OrbMol-v2) plus a model of solvation, 3 runs (3 to 9 atoms): 10 to 208 s each on 4 vCPUs (AMD EPYC).", "def2-TZVPD single points in PySCF, in four functionals in SMD water, and in ωB97M-V also in C-PCM and a vacuum, 12 runs (3 to 19 atoms): 18 to 447 s each on 4 vCPUs (AMD EPYC, Intel Xeon)."]}